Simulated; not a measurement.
{"formula": "LaAu2In2", "space_group": "P4/nmm", "property": "Mössbauer parameters", "of": {"nucleus": "197Au"}, "method": {"name": "r²SCAN", "program": "dft", "known_error": "Those of linear gold(I) were 11 to 38% too small, and those of square-planar gold(III) up to 1.9 mm/s off, most of all where the measured one is near zero."}, "notes": ["Spin–orbit coupling is left out, which can move the gradients at and beside Au and In. In our tests it moved some heavy elements' by next to nothing, and Bi's in Bi₂Se₃ by over half.", "The line was fitted to shifts from −1.47 to +2.45 mm/s, so one outside that range may be further off."], "caution": "Some of these results are doubtful; see the notes after them.", "structure": {"origin_choice": 2, "cell": {"a": 4.651, "c": 11.202}, "sites": [["La", "2c", 0.25, 0.25, 0.2418], ["Au", "2a", 0.75, 0.25, 0], ["Au", "2c", 0.25, 0.25, 0.6353], ["In", "2b", 0.75, 0.25, 0.5], ["In", "2c", 0.25, 0.25, 0.8717]], "relaxed_in": "r²SCAN", "starting_structure": "a guess, made by putting other elements into a known structure and scaling its cell"}, "values": {"sites": {"Au1": {"isomer_shift_mm_per_s": null, "quadrupole_splitting_mm_per_s": -0.98, "Vzz_1e21_V_per_m2": -9.25, "asymmetry": 0, "Vzz_axis": "along c"}, "Au2": {"isomer_shift_mm_per_s": null, "quadrupole_splitting_mm_per_s": 0.16, "Vzz_1e21_V_per_m2": 1.51, "asymmetry": 0, "Vzz_axis": "along c (towards a neighbouring In)"}}}, "ground_state": {"method": "r²SCAN", "program": "dft", "energy_above_hull_meV_per_atom": 20, "magnetic_order": "none"}, "notes_on_the_results": {"notes": ["The parameters are for atoms at rest. Velocities are for the γ ray of 77.3 keV. The splitting has the sign of eQVzz, for the ground level's tabulated quadrupole moment Q of +547 mb (Stone, IAEA, INDC(NDS)-0833, 2021). A site's number counts its element's sites in the structure's order.", "At Au1 the isomer shift comes out as +3.17 mm/s.", "At Au2 the isomer shift comes out as +3.86 mm/s.", "At Au2, a coarser mesh of k-points changes the quadrupole splitting by 0.02 mm/s.", "By Löwdin's projections in the DFT code, Au1's d orbitals hold 9.65 electrons, and dxy + dx²−y² − (dxz + dyz)/2 − dz² is +0.02, with z along the axis of Vzz; Au2's d orbitals hold 9.60 electrons, and dxy + dx²−y² − (dxz + dyz)/2 − dz² is −0.01, with z along the axis of Vzz. These counts move charge from anions to cations, so they compare only between sites with like neighbours, and to about 0.03 electron. A positive imbalance makes Vzz more positive, but uneven p orbitals, which aren't counted, often outweigh it.", "The isomer shift is against a source in Pt, from the density at the nucleus by a straight line that is fitted to the measured shifts of 12 sites. It misses those by nearly a fifth of their range, so the shift isn't given as a value.", "The remaining notes are on the crystal's structure and ground state.", "The crystal lies 20 meV per atom above another structure of this formula, one from Alexandria in space group I4/mmm."]}, "run_times": {"this_property": ["r²SCAN single point with electric field gradients (10 atoms, 1,620 k-points): 1.7 min on 4 vCPUs (Intel Xeon).", "r²SCAN single point with electric field gradients on a coarser k-mesh as a check (10 atoms, 768 k-points): 40 s on 4 vCPUs (Intel Xeon).", "r²SCAN single point (10 atoms, 384 k-points): 30 s on 4 vCPUs (AMD EPYC).", "Together these used 11 vCPU-minutes."]}}